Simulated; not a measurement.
{"formula": "Ag2Au9Ga4", "space_group": "P-3m1", "property": "orbital make-up of the electronic states", "method": {"name": "r²SCAN, with Löwdin's projections of the states", "program": "our DFT code", "known_error": "In our tests on 61 crystals, our DFT code and VASP agreed within 0.05 eV on a centre and 1 point on a share nine times in ten, but another choice of orbitals often changes a share by 10 to 60% of itself, and typically moves a centre by 0.1 eV, or by 0.3 for an early metal's d and 0.7 for a metal's p."}, "notes": ["Our DFT code projects the states on free atoms' orbitals, made orthogonal by Löwdin's method, and our own script averages over energy, so counts and shares are approximate.", "A shell's centre is the mean energy of the middle 80% of its filled states, over all its element's atoms, and its marks are the means around their 10% and 90% points. Its count includes its share of the bonds, so a formally empty shell has one too.", "Energies are from the Fermi level, and states are counted down to −12 eV, or −17 for Ga 4s and Ga 4p. A shell may have gaps between its marks, so its centre is a mean and needn't be a level. Weight in a distant band can pull a mark far out, and the centre too.", "Densities of states are of both spins, and are converged to about 5%, except beside narrow peaks and in dips. Those at the Fermi level are averaged over about 0.1 eV, so beside a steep edge they take in its tail.", "The rest of the states lies in shells that aren't named, such as most elements' outer s, or in no orbital, as between the atoms. Most metals' empty p shells aren't projected on, so their neighbours' counts and shares take in part of that weight.", "These states are calculated without spin–orbit coupling, which would split Au 5d."], "values": {"filled_shells": {"Ag 4d": {"electrons_per_atom": 9.8, "centre_eV": -4.53, "lower_mark_eV": -6.1, "upper_mark_eV": -3.3}, "Au 5d": {"electrons_per_atom": 9.7, "centre_eV": -4.84, "lower_mark_eV": -6.5, "upper_mark_eV": -3.1}, "Ga 4s": {"electrons_per_atom": 1.4, "centre_eV": -6.74, "lower_mark_eV": -9.5, "upper_mark_eV": -1.1}, "Ga 4p": {"electrons_per_atom": 2.4, "centre_eV": -4.04, "lower_mark_eV": -7.3, "upper_mark_eV": -0.6}}, "states_at_the_fermi_level_per_eV_per_atom": 0.33, "mean_states_per_eV_per_atom_in_ranges_from_the_fermi_level": {"−1.5 to 0 eV": 0.31, "−0.3 to 0 eV": 0.32, "0 to 0.3 eV": 0.33, "0 to 1.5 eV": 0.28}, "shares_at_the_fermi_level_percent": {"Ga 4p": 36, "Au 5d": 20, "Ga 4s": 13, "Ag 4d": 2, "the rest": 28}, "states_at_the_fermi_level_per_eV_per_atom_of_its_element": {"Ag 4d": 0.062, "Au 5d": 0.11, "Ga 4s": 0.17, "Ga 4p": 0.45}}, "structure": {"cell": {"a": 4.355, "c": 16.473}, "sites": [["Ag", "2d", "1/3", "2/3", 0.2674], ["Au", "1a", 0, 0, 0], ["Au", "2c", 0, 0, 0.1809], ["Au", "2c", 0, 0, 0.3522], ["Au", "2d", "1/3", "2/3", 0.0792], ["Au", "2d", "1/3", "2/3", 0.452], ["Ga", "2d", "1/3", "2/3", 0.611], ["Ga", "2d", "1/3", "2/3", 0.8675]], "relaxed_in": "r²SCAN", "starting_structure": "a calculated one from the Alexandria database"}, "ground_state": {"method": "r²SCAN", "program": "our DFT code", "energy_above_hull_meV_per_atom": 81, "magnetic_order": "none"}, "notes_on_the_results": {"notes": ["Within 1.5 eV of the Fermi level the density of states, per eV and atom and averaged over about 0.1 eV, is highest (0.34) at −0.95 eV. Within 1.5 eV of the Fermi level it is lowest (0.22) at +1.45 eV."]}, "run_times": {"this_property": ["Our DFT code, r²SCAN single point with density of states (15 atoms, 300 k-points, 1,156-point k-mesh for the density of states): 65 s on 16 vCPUs (Intel Xeon)."]}}